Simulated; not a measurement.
{"step": "Mo((CH3)3CN)2* → Mo((CH3)3CN)* + (CH3)3CN*", "face": "Mo(110)", "about": "Part of a network of reactions for the thermal atomic layer deposition of Mo on itself. The slab was cut from the crystal at rev-vdW-DF2's lattice (a = 3.149 Å), and is 6.7 Å thick, with its lowest 50% of atoms held. In rev-vdW-DF2's tests of this slab with Cl, CO and an adatom, a finer k-mesh than the energies' moved an energy of adsorption by up to 0.03 eV (1.5%), a wider cell (where the site was the same) by 0.02 eV (0.8%), and more held layers by 0.02 eV (0.9%), where the percentages are of those energies' mean size. ", "method": "Plane-wave PAW DFT in our DFT code. rev-vdW-DF2 made the structures and vibrations, from starts that learned potentials proposed, and r²SCAN+rVV10, optB88-vdW and RPBE are single points on those structures. optB88-vdW is close kin to rev-vdW-DF2, so their agreement shows little, and RPBE has no dispersion, so it binds large fragments too weakly. A star marks what is adsorbed. Each fragment is alone in its cell on a clean face, where a film that grows is crowded and rough. Energies are electronic, with no zero-point energy unless they say so. The slab is Mo100, with its lowest 50 atoms held, in a cell of 1.75 nm² by 25 Å, with a dipole correction. Its k-mesh is 2×2 shifted for structures and 3×3 for energies, which are extrapolated from a Gaussian smearing of 0.2 eV. Each energy had a search for lower electronic states. rev-vdW-DF2's also tested for a magnet, and the other methods have spin only where it found one. Wavenumbers are with the slab held still, so by the reduced mass the stretch of a bond to one of its atoms is too low, by up to about half where that atom is much the lighter. Reactants and products are each at their lowest found, and apart, from runs that aren't among those timed here. Atoms count as bonded within 1.22 times the sum of their covalent radii plus 0.1 Å, and hollows of different stacking aren't told apart.", "search": "The learned potential PET-MAD began 18 scans and 40 guesses with the bonds half made, and refined the lowest, which it also tried at 24 other places. Another learned potential climbed from 32 copies of the lowest tops. DFT tried 2 of the lowest paths, and a lower one may exist. Moves between sites and conformers are taken to be faster than the step. One calculator jumped between all these structures, which is the likely cause of any warning on its trajectory's energy.", "known_errors": ["Against 15 barriers of small molecules on Ru, Rh, Ir and NiAl, derived from measurements (three are those of functionals that match molecular beams, one of them RPBE), the mean absolute error was 0.41 eV (46% of the mean size) in rev-vdW-DF2, 0.50 (55%) in r²SCAN+rVV10, 0.35 (39%) in optB88-vdW and 0.16 (18%) in RPBE. On average rev-vdW-DF2 put the 7 from the gas 0.56 eV (77%) too low, the 5 splittings on the surface 0.29 eV (31%) too low and the 3 recombinations 0.28 eV (22%) too high. In rev-vdW-DF2, 29 differences between them of over 0.2 eV (0.87 on average) were 58% off, and 86% had the right sign. So rev-vdW-DF2 missed our pass mark (0.2 eV and 25%, with differences under 50% off and 85% right in sign). RPBE met it. Trends between faces are barely tested. No measured case had a halogen, a precursor or a large ligand, or was on Mo or a silicide.", "In all 26 whole reactions that were checked against tabulated enthalpies (of metal halides, carbonyls and RuO₄), all four methods put the way from the gaseous precursor to the film too far uphill, by a mean 1.6 to 1.9 eV a molecule (47% to 57% of the mean size). Their spread doesn't show this error, and how it's shared among the steps is unknown.", "A random 162 steps were searched again on PET-MAD alone, about three times as hard and from another seed. In rev-vdW-DF2 its top was over 0.1 eV lower (about 14% of a typical barrier) in 24, and that much higher in 11. Only 10 of the lower ones were converged saddles that lead to the products, and those were at most 0.5 eV lower.", "As a test of the program alone, VASP made r²SCAN+rVV10 single points on the same structures for 1099 steps of smaller fragments without spin. Its barriers differed from our DFT code's by a mean 0.004 eV (0.6% of their mean size), and by at most 0.03."], "outcome": "The top is a saddle that was converged on DFT's forces, with a negative curvature along its mode. DFT relaxations from its two sides gave the structures before and after it. Those could stop at 0.05 eV/Å, so either may be a shelf and no true minimum. The saddle's mode hardly changes the reacting Mo–C distance, so it's mainly another motion, such as a turn, a slide or an approach to the slab.", "top_above_the_reactants_eV": {"rev-vdW-DF2": 0.5, "r²SCAN+rVV10": 0.53, "optB88-vdW": 0.45, "RPBE": 0.32, "range": "0.21 eV, 47% of their mean size (0.08 eV without RPBE)"}, "reaction_energy_eV": {"rev-vdW-DF2": -0.32, "r²SCAN+rVV10": -0.29, "optB88-vdW": -0.4, "RPBE": -0.63, "range": "0.34 eV, 83% of their mean size (0.11 eV without RPBE)", "signs": "agree"}, "rates": {"about": "By transition-state theory, at kT/h over the highest in free energy of the top and the two sides, with no tunnelling, diffusion or count of equivalent paths. Where two fragments meet, a constant is per site, and is to be multiplied by both coverages. The adsorbate's atoms vibrate harmonically on a rigid slab, with imaginary modes and those under 50 cm⁻¹ raised to that, which understates the entropy of what is loosely bound.", "°C": [200, 300, 400], "forward": {"rev-vdW-DF2_zero_point_change_to_the_top_eV": -0.02, "rev-vdW-DF2_prefactor_over_the_top_at_300_°C_per_s": "1.6e+13", "log10_rate_constant_per_s": {"rev-vdW-DF2": [8.0, 8.9, 9.6], "r²SCAN+rVV10": [7.7, 8.7, 9.4], "optB88-vdW": [8.5, 9.4, 10.0], "RPBE": [10.0, 10.6, 11.0], "range": [2.3, 1.9, 1.6], "range_without_RPBE": [0.8, 0.7, 0.6]}}, "backward": {"rev-vdW-DF2_zero_point_change_to_the_top_eV": -0.04, "rev-vdW-DF2_prefactor_over_the_top_at_300_°C_per_s": "2.1e+12", "log10_rate_constant_per_s": {"rev-vdW-DF2": [4.0, 5.5, 6.5], "r²SCAN+rVV10": [4.0, 5.5, 6.5], "optB88-vdW": [3.7, 5.2, 6.3], "RPBE": [2.7, 4.4, 5.6], "range": [1.3, 1.1, 0.9], "range_without_RPBE": [0.3, 0.3, 0.2]}}}, "in_rev-vdW-DF2": {"apart": {"Mo((CH3)3CN)2*": "Mo to 4 Mo; N to 3 Mo (×2)", "Mo((CH3)3CN)*": "Mo to 4 Mo; N to 3 Mo", "(CH3)3CN*": "N to 3 Mo"}, "along_the_path": {"before": {"eV_against_the_top_on_the_structures_mesh": -0.51, "parting_Mo1–C25_Å": 2.54, "bonded": "Mo to 4 Mo; N to 3 Mo (×2)"}, "top": {"eV_against_the_top_on_the_structures_mesh": 0.0, "parting_Mo1–C25_Å": 2.8, "bonded": "Mo to 4 Mo; N to 3 Mo; N to 2 Mo"}, "after": {"eV_against_the_top_on_the_structures_mesh": -0.37, "parting_Mo1–C25_Å": 4.03, "bonded": "Mo to 4 Mo; N to 3 Mo (×2)"}}, "at_the_top": {"bonds_to_the_slab_Å": {"Mo1–Mo(s)": [2.42, 2.48, 2.77, 2.99], "N15–Mo(s)": [2.13, 2.19, 2.42], "N29–Mo(s)": [2.01, 2.02]}, "own_bonds_Å": {"C2–C6": 1.53, "Mo1–C7": 2.65, "C6–C7": 1.54, "C6–C11": 1.53, "Mo1–N15": 2.17, "C6–N15": 1.51, "C16–C20": 1.54, "C20–C21": 1.53, "C20–C25": 1.55, "C20–N29": 1.47}, "bader_charge_e": -1.52, "bader_charges_e": {"Mo1": 0.35, "C2": 0.01, "C6": 0.32, "C7": -0.06, "C11": -0.02, "N15": -1.23, "C16": 0.02, "C20": 0.36, "C21": 0.01, "C25": -0.06, "N29": -1.17}, "work_function_eV": {"clean": 4.84, "with_it": 3.76}, "d_band_centre_of_the_bonded_atoms_when_clean_eV": -0.2, "largest_move_of_a_slab_atom_Å": 0.14, "wavenumbers_cm-1": "53i 50 67 72 80 90 119 122 133 185 221 222 226 237 241 244 261 285 290 291 309 347 360 369 382 461 475 483 500 540 567 747 767 846 873 883 894 906 922 938 954 985 996 1001 1031 1131 1140 1173 1185 1201 1211 1278 1315 1331 1340 1361 1362 1381 1406 1412 1418 1421 1424 1427 1431 1437 1440 1450 1453 2633 2818 2823 2846 2887 2901 2920 2924 2944 2972 2985 2986 2989 2990 2993 3001 3002 3006", "structure_Å": "Mo1 0.00 0.00 1.87; C2 -0.55 -3.40 3.41; H3 -0.66 -4.31 2.79; H4 -0.48 -3.72 4.47; H5 -1.47 -2.80 3.28; C6 0.69 -2.60 3.00; C7 0.85 -1.40 3.96; H8 1.13 -1.73 4.97; H9 1.66 -0.72 3.61; H10 -0.10 -0.84 4.10; C11 1.95 -3.46 3.11; H12 2.07 -3.85 4.13; H13 2.85 -2.89 2.84; H14 1.87 -4.34 2.44; N15 0.53 -2.08 1.59; C16 -0.21 4.78 3.55; H17 -0.57 5.80 3.30; H18 0.80 4.67 3.14; H19 -0.17 4.69 4.65; C20 -1.17 3.74 2.96; C21 -2.57 3.90 3.56; H22 -3.26 3.15 3.14; H23 -2.55 3.79 4.65; H24 -2.97 4.90 3.31; C25 -0.64 2.32 3.30; H26 -0.64 2.15 4.38; H27 -1.34 1.58 2.82; H28 0.40 2.21 2.91; N29 -1.22 3.90 1.49; Mo(s) -0.91 -1.43 0.07; Mo(s) -1.75 1.11 0.05; Mo(s) 1.95 -1.45 0.13; Mo(s) 1.04 1.14 0.00; Mo(s) 0.12 -3.92 0.07; Mo(s) -2.66 3.73 0.10; Mo(s) 0.17 3.69 0.05"}}, "notes": ["Whatever has over nine atoms other than H is in a wider cell than the rest. Each energy is taken against its own cell's clean slab."], "doubts": ["Some of these results are doubtful; see the notes after them."], "notes_on_the_results": {"doubts": ["Mo((CH3)3CN)2* has a ligand that touches its Mo only by another atom than the usual N, which is 3.46 Å away.", "Mo((CH3)3CN)* has a ligand that touches its Mo only by another atom than the usual N, which is 3.47 Å away.", "Mo((CH3)3CN)* is 0.47 eV higher in rev-vdW-DF2 in the lowest pose found with no bond past the usual limit."]}, "run_times": ["a search for a fragment's poses with the learned potential PET-MAD (129 atoms): 545 s on 16 vCPUs (AMD EPYC).", "a search for a step's saddles with the learned potential PET-MAD, 2 runs (129 atoms): 1,141 to 2,120 s each on 16 vCPUs (AMD EPYC).", "rev-vdW-DF2 search for a saddle and its ends in our DFT code, with the learned potential PET-MAD choosing the steps (129 atoms): 2,793 s on 16 vCPUs (AMD EPYC).", "rev-vdW-DF2 relaxation of a slab in our DFT code (100 atoms): 112 s on 16 vCPUs (AMD EPYC).", "rev-vdW-DF2 single point on a slab in our DFT code, with a search for lower electronic states, 3 runs (100 to 129 atoms): 64 to 949 s each on 16 vCPUs (AMD EPYC).", "r²SCAN+rVV10 single point on a slab in our DFT code, with a search for lower electronic states, 2 runs (100 to 129 atoms): 253 to 286 s each on 16 vCPUs (AMD EPYC).", "optB88-vdW single point on a slab in our DFT code, with a search for lower electronic states, 2 runs (100 to 129 atoms): 78 to 116 s each on 16 vCPUs (AMD EPYC).", "RPBE single point on a slab in our DFT code, with a search for lower electronic states, 2 runs (100 to 129 atoms): 63 to 80 s each on 16 vCPUs (AMD EPYC).", "searches for saddles and their ends with a learned potential, and not DFT (129 atoms): 28 s on one shared H100.", "rev-vdW-DF2 force constants of an adsorbate by finite differences in our DFT code, 5 runs (129 atoms): 994 to 1,517 s each on 16 vCPUs (AMD EPYC)."]}